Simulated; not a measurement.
{"formula": "MgTi2O5", "space_group": "Cmcm", "property": "point defect", "of": {"defect": "Nd on Mg's site"}, "method": {"name": "HSE06 supercell at one k-point, with the atoms held where r²SCAN left them after a search in PBEsol, and corrected for its size, with the 4f electrons of Nd held in the core, as many as Nd³⁺ has", "program": "VASP 6.6.1, with our DFT code for the band gap and the permittivities, and pydefect 0.10.1 for the correction", "known_error": "This sort of defect wasn't checked systematically, but donors' levels deeper than 0.1 eV were 0.3 eV from measured ones on average, and anion vacancies' 0.5 eV; any level at which the 4f shell of Nd gains or loses an electron is missing, and so is any charge that needs one."}, "notes": ["Charges from +1 to −1 were calculated, in a supercell of 80 atoms whose images lie 9.7 Å apart. There, at one mean-value k-point, away from Γ, VASP relaxed eight defect structures with PBEsol, and then, with r²SCAN, the best at each charge that the defect held. A relaxation stops, often at its first step in the second functional, once it is predicted to gain under 4 meV more in the first or 8 meV in the second, and that gain is counted. One that runs out of steps may have up to 50 meV left. The size correction (after Kumagai and Oba) uses a static permittivity of 19 to 27 by axis.", "The 4f electrons of Nd are held in the core, so any band edge, level or trapping that they would bring is left out.", "Only the nearest neighbours are listed, so longer bonds may be left out.", "In such a compound of Ti, HSE06's gap may be too wide as well as too narrow, and the levels' depths err with it.", "The remaining notes are on the crystal's structure and ground state.", "In a wide-gap oxide of Ti, V, Nb, Ta, Mo or W, the gap in r²SCAN is typically 0 to 15% below the measured edge of absorption, by our tests."], "caution": "Some of these results are doubtful; see the notes after them.", "values": {"host_band_gap_eV": 4.48, "stable_charges": null, "transition_levels": [{"charges": "+1/0", "above_valence_band_eV": null, "below_conduction_band_eV": null}]}, "structure": {"cell": {"a": 3.729, "b": 9.725, "c": 10.015}, "sites": [["Mg", "4c", 0, 0.196, 0.25], ["Ti", "8f", 0, 0.1328, 0.5672], ["O", "4c", 0, 0.7832, 0.25], ["O", "8f", 0, 0.0465, 0.113], ["O", "8f", 0, 0.3137, 0.0623]], "relaxed_in": "r²SCAN", "starting_structure": "a calculated one from the Materials Project"}, "ground_state": {"method": "r²SCAN", "program": "our DFT code", "energy_above_hull_meV_per_atom": 0, "magnetic_order": "none"}, "notes_on_the_results": {"notes": ["VASP then ran HSE06 on two of the defect's structures and on the perfect cell, with the atoms held. Those are the states that were stable in r²SCAN or might become so, and the hybrid hasn't tested any other charge. The valence-band top is the perfect cell's highest level, moved by r²SCAN's step from its k-point to the true top, and the gap of 4.5 eV is HSE06's by our DFT code.", "The study in r²SCAN has these doubts. An electron traps itself beside it by 0.37 eV, and in the perfect crystal by 0.24 eV, so the defect hardly binds it, and the energy and levels at a charge of 0 aren't counted. The hybrid ran only on its structures, so a level beside a charge of 0 isn't settled here either.", "As the Fermi level rises through the gap, the defect's charge seems to go from +1 to 0. (+1/0) isn't settled, and came out 4.16 eV above the valence-band top and 0.33 eV below the conduction-band bottom. No negative state was found to be stable in the gap (but no starting structure put a second electron into the first one's distortion).", "Counting from the valence-band top, the study from r²SCAN's energies, in the same gap, has (+1/0) at 4.11 eV. That study's energy at a charge of 0 isn't plain r²SCAN's, whose self-interaction tends to spread a carrier. The trapped electron's energy is taken from its orbital, as calculated in the same structure without that carrier. Not all of that study's levels are settled.", "At a charge of +1, it has 6 O at 2.19 to 2.36 Å, where Mg had 6 O at 2.00 to 2.20 Å. At a charge of 0, with one unpaired electron and 58% of the atoms' spin on one Ti, it has 6 O at 2.18 to 2.35 Å, where Mg had 6 O at 2.00 to 2.20 Å.", "At a charge of +1, HSE06 leaves a force of 0.9 eV/Å, net of any in the perfect cell, on an atom, so that state might gain up to some tenths of an eV by relaxing. With self-interaction taken out, the study in r²SCAN traps an electron 0.37 eV from the conduction-band bottom, at a charge of 0. Methods can differ by half an eV or more on such a carrier, even on one structure."]}, "run_times": {"this_property": ["Our DFT code, r²SCAN single point (16 atoms, 48 k-points): 5 s on 4 vCPUs (AMD EPYC).", "Our DFT code, HSE06 single point with band energies (16 atoms, 30 k-points, bands at 3 k-points): 40 s on 16 vCPUs (AMD EPYC).", "Our DFT code, r²SCAN single point with band energies (16 atoms, 108 k-points, bands at 4 k-points): 7 s on 4 vCPUs (AMD EPYC).", "Our DFT code, r²SCAN DFPT Γ-point phonons, permittivity and Born charges with their ground state (16 atoms, 48 k-points, further k-points of its own for the field's response): 28 s on 16 vCPUs (AMD EPYC).", "pydefect, finite-size charge corrections, 15 runs: 2 to 5 s each on 4 vCPUs, summing to 44 s.", "Its runs, timed or not, include those on the perfect crystal, and the semilocal search for the defect's structures."]}}